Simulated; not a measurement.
{"formula": "LaMgCuP2", "space_group": "P3m1", "property": "second-order optical susceptibility", "method": {"name": "r²SCAN perturbation theory to third order, for the electrons at low frequency with the ions held", "program": "The DFT code, with our own scripts for the figures over directions", "known_error": "In our tests on CdTe, ZnGeP₂, GaAs and ZnO, whose gaps in r²SCAN are under 1.5 eV, the largest entries were 1.2, 1.2, 1.35 and 3.2 times those measured with infrared light (ZnO's by Zu et al., arXiv:2304.14532), and a smaller entry was far rougher."}, "notes": ["The response has local fields but no excitons, and keeps r²SCAN's own gap, which is about 0.7 eV on its k-mesh, though a mesh can miss the band edges.", "d is half of χ⁽²⁾, in Voigt's notation with x along a and z along c. Symmetry, and Kleinman's at low frequency, gives the entries that aren't listed, and all change sign in the inverted crystal.", "A powder's d is Kurtz and Perry's root mean square over orientations, which ignores phase matching. The largest d is a size, without its sign.", "Copper's filled 3d levels lie too high in r²SCAN, which often makes the gap far too narrow, so the electrons' response may be several times too large."], "structure": {"cell": {"a": 4.147, "c": 6.924}, "sites": [["La", "1a", 0, 0, 0], ["Mg", "1b", "1/3", "2/3", 0.4027], ["Cu", "1c", "2/3", "1/3", 0.6588], ["P", "1b", "1/3", "2/3", 0.7597], ["P", "1c", "2/3", "1/3", 0.2787]], "relaxed_in": "r²SCAN", "starting_structure": "a guess, made by putting other elements into another crystal's structure, and relaxing or resizing it with learned potentials"}, "values": {"powder_d_pm_per_V": 23.5, "largest_d_with_pump_and_harmonic_polarised_alike_pm_per_V": 29.2, "light_polarised_for_that_d": "at θ = 52° from z and φ = −30° from x", "d_pm_per_V": {"d31": -21.9, "d33": -11.6, "d22": -2.87}, "refractive_indices_for_light_polarised": {"across c": 3.457, "along c": 3.493}, "miller_ratio_pm_per_V": 0.017}, "ground_state": {"method": "r²SCAN", "program": "dft", "energy_above_hull_meV_per_atom": 0, "magnetic_order": "none"}, "notes_on_the_results": {"notes": ["Miller's ratio is the powder's d over the cube of the mean linear susceptibility. The run bounds its own numerical error at 0.09 pm/V in an entry of d.", "The remaining notes are on the crystal's structure and ground state.", "At its size, the gap in r²SCAN is typically 20 to 40% too narrow, by our tests, and can be under half the real one."]}, "run_times": {"this_property": ["r²SCAN DFPT Raman tensors and χ⁽²⁾ with their ground state (5 atoms, 144 k-points, 1,352-point k-mesh for the density and further k-points of its own for the field's response): 3.2 min on 16 vCPUs (Intel Xeon)."]}}